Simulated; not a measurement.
{"formula": "Fe10O9F11", "space_group": "Pm", "property": "orbital make-up of the electronic states", "method": {"name": "r²SCAN+U (U = 2.5 eV on Fe), with Löwdin's projections of the states", "program": "our DFT code", "known_error": "In our tests on eleven compounds of Cr to Ni, VASP's U, which acts on other orbitals than our DFT code's, gave the d states 1 to 9 points more of the valence edge, in one made the lowest empty state another band's, and moved the d states' centre up by up to 0.4 eV and the anion's p down by up to 0.6 in the five where those were compared, while another choice of orbitals often changes a share by 10 to 60% of itself."}, "notes": ["Our DFT code projects the states on free atoms' orbitals, made orthogonal by Löwdin's method, and our own script averages over energy, so counts and shares are approximate.", "A shell's centre is the mean energy of the middle 80% of its filled states, over all its element's atoms, and its marks are the means around their 10% and 90% points. Its count includes its share of the bonds, so a formally empty shell has one too.", "What a shell has below the lowest energy that is counted, as in the 2s bands of N, O and F, is left out, so its count can be short.", "Energies are from the valence-band top, and states are counted down to −12 eV. A shell may have gaps between its marks, so its centre is a mean and needn't be a level. Weight in a distant band can pull a mark far out, and the centre too.", "The U lowers the filled states of the shell that it acts on and raises the empty ones, so these figures depend on its size.", "The shares of the highest filled and the lowest empty state are means over any states that are degenerate with them. Those within 0.3 eV can differ, since a flatter band nearby can outweigh that state.", "The rest of the states lies in shells that aren't named, such as most elements' outer s, or in no orbital, as between the atoms. Most metals' empty p shells aren't projected on, so their neighbours' counts and shares take in part of that weight.", "The remaining notes are on the crystal's structure and ground state.", "In our tests on five chlorides and bromides, the gap in r²SCAN with a U was up to 1.5 eV too narrow. We have tested no fluoride, whose gap may be several eV too narrow.", "r²SCAN+U can choose the wrong magnetic order, or give one to a crystal that really has none."], "caution": "The crystal's structure or ground state is in some doubt; see the notes after the results.", "structure": {"cell": {"a": 4.676, "b": 15.258, "c": 4.686, "beta": 91.66}, "sites": [["Fe", "1a", 0, 0, 0], ["Fe", "1b", 0.4441, 0.5, 0.493], ["Fe", "2c", 0.0352, 0.4016, 0.9948], ["Fe", "2c", 0.4537, 0.2985, 0.5113], ["Fe", "2c", 0.5043, 0.0927, 0.4966], ["Fe", "2c", 0.9591, 0.2073, 0.942], ["O", "1a", 0.301, 0, 0.2968], ["O", "1a", 0.701, 0, 0.6933], ["O", "1b", 0.1878, 0.5, 0.7972], ["O", "2c", 0.176, 0.3018, 0.7917], ["O", "2c", 0.299, 0.3987, 0.3008], ["O", "2c", 0.6695, 0.2015, 0.6667], ["F", "1b", 0.7963, 0.5, 0.1951], ["F", "2c", 0.1874, 0.1096, 0.7821], ["F", "2c", 0.2681, 0.201, 0.2768], ["F", "2c", 0.687, 0.4012, 0.699], ["F", "2c", 0.7824, 0.3029, 0.1828], ["F", "2c", 0.7839, 0.1115, 0.1801]], "relaxed_in": "r²SCAN+U (U = 2.5 eV on Fe)", "starting_structure": "a calculated one from the Materials Project"}, "values": {"filled_shells": {"Fe 3d": {"electrons_per_atom": 5.7, "centre_eV": -6.54, "lower_mark_eV": -8.5, "upper_mark_eV": -2.4}, "O 2p": {"electrons_per_atom": 5.2, "centre_eV": -3.67, "lower_mark_eV": -7.1, "upper_mark_eV": -1.8}, "F 2p": {"electrons_per_atom": 5.7, "centre_eV": -5.69, "lower_mark_eV": -7.9, "upper_mark_eV": -3.9}}, "shares_within_0.3_eV_of_the_valence_band_top_percent": {"Fe 3d": 96, "F 2p": 3, "the rest": 1}, "shares_within_0.3_eV_of_the_conduction_band_bottom_percent": {"Fe 3d": 92, "O 2p": 5, "F 2p": 2, "the rest": 1}, "shares_of_the_highest_filled_state_percent": {"Fe 3d": 96, "F 2p": 3, "the rest": 1}, "shares_of_the_lowest_empty_state_percent": {"Fe 3d": 93, "O 2p": 3, "F 2p": 2, "the rest": 2}, "other_spins_edge_below_the_valence_band_top_eV": 0.88, "other_spins_edge_above_the_conduction_band_bottom_eV": 0.03, "top_and_bottom_have_opposite_spins": false}, "ground_state": {"method": "r²SCAN+U", "program": "our DFT code", "energy_above_hull_meV_per_atom": 25, "magnetic_order": "ferrimagnetic"}, "notes_on_the_results": {"notes": ["The remaining notes are on the crystal's structure and ground state.", "The electrons with a U may settle in several states, and this is the lowest that a search found in this cell."]}, "run_times": {"this_property": ["Our DFT code, r²SCAN+U single point with density of states (30 atoms, 108 k-points, 576-point k-mesh for the density of states, spin-polarised): 12 min on 16 vCPUs (AMD EPYC)."]}}